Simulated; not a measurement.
{"formula": "CaHfO3", "space_group": "P4mm", "property": "phonon spectrum", "method": {"name": "harmonic phonons by finite displacements in r²SCAN", "program": "Our DFT code for the forces and phonopy 4.13 for the interpolation, with our own scripts for the force constants and sums", "known_error": "In our tests of r²SCAN, 11 of 136 crystals with a measured structure had an imaginary mode, and in 7 crystals whose lowest mode was at 20i to 73i cm⁻¹, VASP's lay within 9 cm⁻¹ of it."}, "notes": ["The force constants are from frozen waves at 18 distinct wavevectors, on a superlattice that is at least 16 Å across.", "The LO–TO splitting is from Born charges and ε∞ found by perturbation theory in our DFT code with r²SCAN.", "The optical frequencies at Γ are without the shift of the longitudinal modes.", "The zone's boundary is listed only where a wave doubles the cell.", "The dispersion's lines are in the reciprocal axes of the conventional cell, and run from Γ up to the wave that doubles the primitive cell. A point with * is interpolated, which is least sure for the lowest branches, and can make a real mode imaginary. At ζ = 0 the longitudinal modes have their shift for that direction.", "A negative frequency is an imaginary one.", "The values leave out spin–orbit coupling.", "The remaining notes are on the crystal's structure and ground state.", "The gap in r²SCAN is typically 20 to 30% too narrow, by our tests."], "caution": "Some of these results are doubtful; see the notes after them.", "structure": {"cell": {"a": 4.041, "c": 4.233}, "sites": [["Ca", "1a", 0, 0, 0], ["Hf", "1b", 0.5, 0.5, 0.6009], ["O", "1b", 0.5, 0.5, 0.136], ["O", "2c", 0.5, 0, 0.6801]], "relaxed_in": "r²SCAN", "starting_structure": "a guess, made by putting other elements into a known structure and scaling its cell"}, "values": {"has_imaginary_modes": true, "most_imaginary_frequency_cm-1": -169, "most_imaginary_at": "A", "highest_frequency_cm-1": 869, "optical_frequencies_at_gamma_cm-1": [76, 76, 196, 219, 219, 242, 242, 256, 295, 603, 617, 617], "highest_longitudinal_frequency_at_gamma_cm-1": 778, "frequencies_at_zone_boundary_cm-1": {"A": [-169, -169, -33, 164, 164, 187, 189, 250, 250, 396, 396, 441, 647, 650, 869], "R": [-151, 110, 121, 132, 142, 211, 224, 229, 304, 345, 364, 418, 601, 655, 834], "Z": [-14, -14, 136, 136, 149, 209, 226, 226, 260, 260, 271, 455, 611, 611, 788], "M": [-14, 27, 27, 126, 164, 174, 174, 286, 286, 358, 358, 455, 580, 657, 851], "X": [57, 84, 127, 137, 199, 202, 213, 233, 275, 303, 307, 419, 590, 606, 812]}, "dispersion_cm-1": {"(ζ, 0, 0)": {"ζ = 0": [0, 0, 0, 76, 135, 196, 219, 220, 242, 256, 295, 398, 603, 617, 778], "ζ = 1/8*": [32, 33, 67, 83, 144, 195, 220, 222, 249, 261, 294, 403, 601, 615, 784], "ζ = 1/4": [50, 58, 105, 115, 164, 196, 214, 228, 269, 271, 295, 411, 597, 611, 796], "ζ = 3/8*": [56, 77, 127, 127, 192, 203, 204, 234, 274, 294, 303, 417, 592, 607, 807], "ζ = 1/2": [57, 84, 127, 137, 199, 202, 213, 233, 275, 303, 307, 419, 590, 606, 812]}, "(ζ, ζ, 0)": {"ζ = 0": [0, 0, 0, 76, 135, 196, 219, 220, 242, 256, 295, 398, 603, 617, 778], "ζ = 1/8*": [42, 46, 78, 85, 167, 192, 217, 218, 249, 270, 294, 411, 599, 621, 787], "ζ = 1/4": [37, 81, 114, 126, 160, 184, 192, 254, 269, 306, 306, 433, 591, 638, 817], "ζ = 3/8*": [-10, 70, 108, 128, 145, 165, 185, 280, 280, 341, 344, 449, 583, 652, 843], "ζ = 11/24*": [-24, 36, 50, 126, 160, 173, 177, 285, 285, 356, 356, 454, 580, 656, 851], "ζ = 1/2": [-14, 27, 27, 126, 164, 174, 174, 286, 286, 358, 358, 455, 580, 657, 851]}, "(0, 0, ζ)": {"ζ = 0": [0, 0, 0, 76, 76, 205, 219, 219, 242, 242, 256, 434, 617, 617, 756], "ζ = 1/8*": [4, 4, 60, 89, 89, 205, 220, 220, 245, 245, 259, 438, 616, 616, 761], "ζ = 1/4": [-8, -8, 109, 114, 114, 205, 222, 222, 250, 250, 264, 446, 614, 614, 773], "ζ = 3/8*": [-13, -13, 130, 130, 139, 207, 224, 224, 257, 257, 269, 452, 612, 612, 784], "ζ = 1/2": [-14, -14, 136, 136, 149, 209, 226, 226, 260, 260, 271, 455, 611, 611, 788]}}, "density_of_states": {"bin_width_cm-1": 50, "percent_of_modes": [2, 7, 14, 13, 12, 9, 6, 5, 7, 0, 0, 1, 11, 1, 0, 1, 5, 1], "percent_imaginary": 5.6}, "mean_frequency_cm-1": null, "zero_point_energy_meV_per_atom": null, "vibrational_entropy_J_per_K_mol_atoms": null, "isochoric_heat_capacity_J_per_K_mol_atoms": null}, "ground_state": {"method": "r²SCAN", "program": "our DFT code", "energy_above_hull_meV_per_atom": 131, "magnetic_order": "none"}, "notes_on_the_results": {"notes": ["There are imaginary modes at 12 of the 18 wavevectors that were calculated. The lowest calculated mode is 169i cm⁻¹ at A. It has 84% of its kinetic energy on O and 13% on Ca. O moves furthest. So the crystal would distort at 0 K, unless zero-point motion prevents it. Heat can make such a structure stable, which harmonic phonons can't show.", "The sums over the modes don't count as values, since they need every mode to be real. With every imaginary mode, which is 5.6% of all, taken as a real one of the same size, the sums over the zone give a mean frequency of 307 cm⁻¹, a zero-point energy of 57.1 meV per atom, and at 298 K an entropy of 25.0 and a heat capacity of 20.2 J/(K·mol of atoms). The lowest gap in the spectrum runs from 455 to 580 cm⁻¹.", "The remaining notes are on the crystal's structure and ground state.", "The crystal's relaxation moved far from the starting structure.", "The crystal lies 131 meV per atom above another structure of this formula, one from the Materials Project in space group Pnma."]}, "run_times": {"this_property": ["Our DFT code, r²SCAN single point, 96 runs: from 6 s (5 atoms, 128 k-points) to 30 s (20 atoms, 32 k-points) on 4 vCPUs (AMD EPYC), summing to 31 min.", "Our DFT code, r²SCAN DFPT permittivity and Born charges with their ground state (5 atoms, 128 k-points, further k-points of its own for the field's response): 12 s on 4 vCPUs (AMD EPYC).", "phonopy, phonon spectrum and thermal properties from given force constants (5 atoms): 2 s on 4 vCPUs (Intel Xeon).", "phonopy, phonon density of states from given force constants (5 atoms): 5 s on 4 vCPUs (Intel Xeon).", "phonopy, phonon dispersion from given force constants (5 atoms): 1 s on 4 vCPUs (Intel Xeon).", "Together these used 2.1 vCPU-hours."]}}